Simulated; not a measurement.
{"material": "amorphous SiO₂/largely crystalline HfO₂ with an oxide layer of 50% P and 50% V, at 10.9×10¹⁴ cations/cm²", "family": "thinner and thicker dipole layers between amorphous silica and largely crystalline hafnia", "design": {"dopant": "P", "codopant": "V", "share": 50, "cations": 12}, "added_cations_1e14_per_cm2": {"P": 5.44, "V": 5.44}, "method": "Learned potentials made this structure. NEP89 quenched the two films, and PET-MAD relaxed them, and then, with every mass set to 25 u, melted the middle of the stack at 5000 K, held it at 3200 K for 4.5 ps, cooled it to 1400 K in 9 ps and then to 100 K, and relaxed it. r²SCAN at 500 eV (PAW, Γ point, dipole correction) then relaxed it for up to 12 steps, towards 0.12 eV/Å. Atoms tagged 0 stayed where the potentials put them, and those tagged 2 moved as one body. The undoped stacks' and crystalline oxides' values were calculated beforehand in the DFT code, with the same PAW files. A threshold shift is the vacuum step of a blank, which is the same stack with a layer of HfO₂, less this stack's. In trials with P alone, at eight cations a cell, no chain of bonds joined the silica to the hafnia in 3 of 16 cells. The shift of such a cell is that of two separate faces with the oxide between them, and not of a bonded gate stack. The blank's layer has as many cations as this one. What HSE06 adds to the blank is taken from a blank with eight. No cell was tested for whether bonds still join the silica to the hafnia.", "check_against_measurements": "At this dose the method failed its check. With La, Al and Y, mean shifts from the blank were 0.37 V off, where predicting no shift gives 0.29, though the three came out in the measured order. From the stack with no layer, which wasn't the check's zero, they were 0.20 V off. The measured values were interpolated or scaled from other doses, and the other elements and quantities are unchecked at this one. No measured shift was compared for P. No measured shift was compared for V.", "limits": "There is no silicon channel, gate metal or fixed charge, and the layer was put at the interface by hand. The potentials have no explicit long-range electrostatics. PET-MAD's energies favour large dipoles more than r²SCAN's do, so it probably exaggerates differences between layers. The slab's free faces can set its gap. The melt's height is fixed by an assumed volume for each oxide, which the added thickness mostly repeats.", "note": "This is one small glass. Its step scatters from glass to glass by 0.6 to 1.2 V, depending on the layer, so only the mean of many is a prediction. A state's shares are as the DFT code divides it among the atoms, and another division would give other shares.", "zero_of_the_shifts": "The blank only adds HfO₂ to HfO₂, which should shift nothing, yet its vacuum step lies 0.41 ± 0.05 V from that of the stack with no layer, for an unknown cause. So the zero of these shifts is unsure by about that much, and those from the blank were mostly more negative than the measured ones.", "r2SCAN": {"vacuum_step_hafnia_less_silica_eV": -0.165, "slab_gap_eV": 0.651, "highest_filled_state_shares": {"Si": 0.0, "O": 0.94, "Hf": 0.04, "V": 0.02, "P": 0.0}, "lowest_empty_state_shares": {"Si": 0.01, "O": 0.27, "Hf": 0.0, "V": 0.71, "P": 0.0}, "threshold_shift_V": -1.264, "largest_force_left_eV_per_angstrom": 0.117, "dopants": {"P": {"effective_coordination_number": 3.87, "oxygen_bond_angstrom": 1.534, "share_of_its_oxygens_on_Si": 0.09, "share_of_its_oxygens_on_Hf": 0.41}, "V": {"effective_coordination_number": 3.85, "oxygen_bond_angstrom": 1.731, "share_of_its_oxygens_on_Si": 0.24, "share_of_its_oxygens_on_Hf": 0.2}}, "Si_O_Si_bridges": 44, "oxygens_on_one_Si": 8, "O_O_bonds": 0}, "structure_from_the_learned_potentials": {"cell_angstrom": [10.5, 10.5, 32.0], "elements": "Si Si O O O Si O Si Si O O Si O O Si O O O O O O Si O O Si Si Si Si O O O Si O O O O Si O Si O O O O O Si O O O Si O O Si O Si O O Si O O O Si O Si O O O O O Si O Si O O O O Hf O Hf O Hf O O Hf O Hf Hf O O Hf O O O Hf O Hf O Hf O O O Hf O Hf O Hf Hf O Hf O O O O O O O O O O O O Hf O O O O Hf Hf O O Hf O O O Hf Hf Hf O Hf O O Hf O O O O O O O V O V O O O V O P O O O O O O V O O O P P O O O P O O P O O O V P O O O O V", "tags": "011011000100011110110110101111011001110111111100100100111010000011000100212111112222122221121212211111221112212111212121221212121222212221112211111111111111111111111111111111111111111111", "positions_angstrom": [[5.265, 9.789, 6.257], [7.524, 5.787, 9.288], [1.73, 6.431, 13.296], [4.364, 3.748, 6.662], [8.494, 5.15, 10.399], [2.627, 6.408, 14.615], [2.082, 4.79, 7.312], [4.171, 7.804, 8.27], [0.012, 1.104, 6.984], [2.747, 10.464, 12.84], [4.382, 6.175, 7.99], [0.307, 8.926, 5.992], [2.952, 1.602, 7.467], [9.109, 3.552, 20.241], [9.773, 8.856, 11.209], [6.656, 1.29, 12.699], [9.274, 1.581, 13.089], [5.263, 8.869, 7.634], [9.71, 2.744, 10.778], [4.755, 6.234, 11.736], [6.665, 4.502, 8.782], [2.728, 1.02, 11.591], [1.791, 2.928, 9.207], [0.81, 10.486, 6.096], [3.711, 3.812, 13.758], [8.231, 9.89, 6.229], [1.152, 6.424, 11.779], [5.407, 7.478, 10.918], [3.658, 5.164, 14.648], [8.536, 8.457, 12.219], [0.596, 0.721, 8.482], [7.867, 1.153, 13.785], [8.214, 3.412, 17.284], [3.448, 6.298, 5.621], [4.139, 8.991, 5.331], [7.235, 7.133, 14.104], [5.579, 2.374, 12.24], [6.236, 3.175, 11.005], [2.056, 1.378, 8.8], [2.371, 6.18, 10.72], [9.3, 8.344, 9.777], [10.052, 10.459, 11.23], [6.63, 6.921, 10.03], [3.113, 4.229, 12.304], [9.874, 4.322, 10.364], [4.159, 1.77, 11.728], [1.498, 8.148, 5.201], [10.365, 4.466, 8.789], [10.2, 1.521, 11.752], [6.758, 9.815, 5.57], [2.825, 8.132, 7.412], [5.603, 3.605, 9.587], [8.307, 6.558, 8.082], [2.994, 7.885, 5.804], [4.298, 8.059, 9.87], [2.69, 0.544, 10.037], [3.613, 5.232, 11.139], [8.932, 0.849, 6.621], [0.525, 7.908, 11.597], [9.318, 9.075, 5.303], [3.603, 5.219, 6.882], [0.397, 2.699, 6.873], [4.455, 2.186, 7.268], [5.073, 0.924, 6.431], [4.211, 4.38, 9.911], [0.218, 5.135, 11.5], [5.297, 2.321, 8.667], [10.45, 8.149, 7.411], [1.056, 3.74, 7.982], [5.901, 8.578, 12.029], [9.045, 8.014, 8.24], [8.076, 9.159, 7.662], [2.091, 5.65, 26.739], [3.791, 2.193, 21.277], [9.086, 5.65, 26.736], [9.288, 7.898, 20.512], [1.94, 0.482, 20.539], [3.952, 5.93, 22.705], [1.23, 0.879, 17.963], [5.726, 8.593, 21.207], [9.08, 2.84, 26.795], [2.085, 0.399, 26.745], [0.338, 1.691, 26.373], [0.341, 0.438, 24.79], [7.227, 0.43, 22.69], [9.093, 9.529, 25.276], [9.091, 0.401, 26.747], [0.337, 3.164, 24.987], [3.838, 6.939, 26.371], [5.654, 9.68, 23.156], [4.098, 6.96, 20.604], [5.588, 8.089, 26.798], [7.34, 5.981, 22.459], [5.584, 0.399, 26.732], [2.016, 8.802, 21.051], [7.346, 0.432, 24.789], [2.089, 4.277, 25.268], [9.252, 6.881, 22.533], [2.202, 4.582, 23.184], [3.69, 4.554, 21.044], [5.657, 3.186, 21.454], [5.597, 7.07, 22.755], [9.084, 4.275, 25.27], [7.324, 5.686, 24.789], [0.642, 6.155, 22.612], [3.78, 0.631, 22.637], [3.928, 9.59, 21.344], [5.581, 4.279, 25.272], [2.091, 2.842, 26.796], [0.042, 9.534, 21.176], [2.088, 8.092, 26.797], [1.408, 2.91, 19.678], [2.018, 9.727, 23.077], [4.738, 4.877, 18.44], [7.343, 8.41, 24.986], [2.016, 1.723, 23.036], [5.584, 5.647, 26.75], [5.582, 1.672, 22.834], [3.826, 0.43, 24.784], [8.914, 4.253, 22.809], [5.589, 9.521, 25.268], [5.581, 2.84, 26.796], [2.387, 7.203, 22.689], [3.84, 8.406, 24.978], [9.064, 10.156, 23.21], [3.833, 1.69, 26.365], [2.01, 3.145, 21.65], [3.836, 3.154, 24.971], [5.427, 4.434, 23.155], [7.338, 6.939, 26.373], [0.341, 8.41, 24.976], [0.343, 5.687, 24.784], [7.331, 3.16, 24.977], [0.378, 0.375, 22.639], [0.341, 6.943, 26.367], [2.09, 9.528, 25.27], [3.843, 5.683, 24.787], [0.057, 4.681, 19.314], [3.456, 2.74, 18.154], [0.693, 4.724, 21.263], [7.334, 1.693, 26.367], [9.094, 8.089, 26.799], [7.13, 9.98, 21.01], [9.405, 6.183, 19.517], [2.104, 5.619, 19.103], [5.558, 3.09, 16.848], [8.11, 4.513, 14.814], [0.117, 4.924, 17.26], [7.229, 3.47, 16.072], [2.886, 2.546, 14.366], [2.432, 0.809, 14.395], [0.113, 7.47, 17.261], [7.532, 1.966, 15.12], [5.693, 2.788, 19.384], [7.821, 6.12, 15.48], [5.25, 3.348, 13.512], [0.258, 6.166, 16.415], [3.35, 7.852, 14.79], [3.409, 10.275, 15.49], [9.063, 8.789, 18.679], [3.826, 0.255, 18.435], [10.233, 2.272, 22.047], [6.777, 4.78, 21.06], [7.17, 8.624, 13.279], [0.928, 0.659, 14.764], [6.589, 5.433, 16.335], [7.36, 7.387, 20.965], [3.988, 9.254, 18.516], [9.008, 3.158, 21.694], [0.748, 7.251, 20.86], [9.453, 9.526, 16.249], [5.284, 8.812, 19.16], [4.863, 3.283, 18.212], [2.71, 8.608, 19.06], [5.531, 9.033, 14.866], [4.208, 8.946, 15.509], [1.312, 1.796, 11.918], [7.718, 2.302, 21.81], [9.82, 6.215, 15.236], [2.25, 1.386, 19.034], [9.261, 8.446, 17.208], [4.176, 8.572, 17.024], [8.164, 7.393, 16.776], [1.731, 6.203, 15.94], [7.783, 10.03, 14.056], [3.648, 5.62, 19.636]]}, "structure_after_r2SCAN": {"cell_angstrom": [10.5, 10.5, 32.0], "elements": "Si Si O O O Si O Si Si O O Si O O Si O O O O O O Si O O Si Si Si Si O O O Si O O O O Si O Si O O O O O Si O O O Si O O Si O Si O O Si O O O Si O Si O O O O O Si O Si O O O O Hf O Hf O Hf O O Hf O Hf Hf O O Hf O O O Hf O Hf O Hf O O O Hf O Hf O Hf Hf O Hf O O O O O O O O O O O O Hf O O O O Hf Hf O O Hf O O O Hf Hf Hf O Hf O O Hf O O O O O O O V O V O O O V O P O O O O O O V O O O P P O O O P O O P O O O V P O O O O V", "tags": "011011000100011110110110101111011001110111111100100100111010000011000100212111112222122221121212211111221112212111212121221212121222212221112211111111111111111111111111111111111111111111", "positions_angstrom": [[5.265, 9.789, 6.257], [7.539, 5.774, 9.292], [1.801, 6.339, 13.273], [4.364, 3.748, 6.662], [8.505, 5.114, 10.396], [2.737, 6.31, 14.566], [2.082, 4.79, 7.312], [4.171, 7.804, 8.27], [0.012, 1.104, 6.984], [2.77, 10.361, 12.764], [4.382, 6.175, 7.99], [0.307, 8.926, 5.992], [2.952, 1.602, 7.467], [9.275, 3.123, 20.065], [9.785, 8.796, 11.221], [6.754, 1.226, 12.702], [9.378, 1.537, 13.042], [5.263, 8.869, 7.634], [9.747, 2.687, 10.728], [4.749, 6.187, 11.738], [6.665, 4.502, 8.782], [2.788, 0.957, 11.557], [1.796, 2.927, 9.2], [0.81, 10.486, 6.096], [3.725, 3.647, 13.749], [8.231, 9.89, 6.229], [1.167, 6.353, 11.783], [5.41, 7.434, 10.931], [3.58, 4.938, 14.706], [8.533, 8.405, 12.19], [0.596, 0.721, 8.482], [7.998, 1.074, 13.757], [8.525, 3.323, 17.285], [3.448, 6.298, 5.621], [4.139, 8.991, 5.331], [7.306, 7.02, 14.041], [5.65, 2.285, 12.238], [6.275, 3.117, 11.001], [2.056, 1.378, 8.8], [2.37, 6.092, 10.71], [9.331, 8.319, 9.769], [10.113, 10.39, 11.208], [6.635, 6.889, 10.041], [3.155, 4.122, 12.296], [9.882, 4.279, 10.364], [4.244, 1.654, 11.711], [1.498, 8.148, 5.201], [10.365, 4.466, 8.789], [10.266, 1.461, 11.695], [6.758, 9.815, 5.57], [2.825, 8.132, 7.412], [5.63, 3.585, 9.6], [8.307, 6.558, 8.082], [2.994, 7.885, 5.804], [4.309, 8.037, 9.874], [2.734, 0.518, 9.991], [3.621, 5.167, 11.153], [8.932, 0.849, 6.621], [0.527, 7.829, 11.613], [9.318, 9.075, 5.303], [3.603, 5.219, 6.882], [0.397, 2.699, 6.873], [4.455, 2.186, 7.268], [5.073, 0.924, 6.431], [4.233, 4.345, 9.913], [0.226, 5.064, 11.514], [5.297, 2.321, 8.667], [10.45, 8.149, 7.411], [1.056, 3.74, 7.982], [5.927, 8.514, 12.045], [9.045, 8.014, 8.24], [8.076, 9.159, 7.662], [2.241, 5.13, 26.586], [3.945, 1.744, 21.123], [9.237, 5.129, 26.582], [9.428, 7.47, 20.47], [2.117, 0.011, 20.187], [4.083, 5.451, 22.576], [1.541, 0.499, 17.602], [5.875, 8.116, 21.1], [9.23, 2.32, 26.642], [2.236, -0.121, 26.592], [0.488, 1.171, 26.22], [0.492, -0.083, 24.636], [7.389, -0.049, 22.545], [9.243, 9.008, 25.122], [9.242, -0.12, 26.594], [0.487, 2.644, 24.834], [3.989, 6.419, 26.218], [5.818, 9.191, 23.005], [4.178, 6.569, 20.509], [5.738, 7.569, 26.645], [7.484, 5.493, 22.343], [5.734, -0.121, 26.578], [2.182, 8.389, 20.852], [7.496, -0.088, 24.636], [2.24, 3.757, 25.115], [9.408, 6.405, 22.406], [2.329, 4.061, 23.011], [3.81, 4.128, 20.862], [5.829, 2.709, 21.316], [5.733, 6.579, 22.624], [9.234, 3.754, 25.116], [7.475, 5.166, 24.636], [0.807, 5.662, 22.471], [3.944, 0.181, 22.5], [4.089, 9.168, 21.183], [5.732, 3.759, 25.119], [2.241, 2.321, 26.643], [0.214, 9.128, 21.005], [2.239, 7.571, 26.644], [1.612, 2.492, 19.429], [2.162, 9.253, 22.874], [4.888, 4.515, 18.322], [7.493, 7.89, 24.833], [2.158, 1.23, 22.827], [5.734, 5.127, 26.597], [5.751, 1.193, 22.686], [3.977, -0.09, 24.631], [9.095, 3.761, 22.647], [5.739, 9.001, 25.115], [5.731, 2.319, 26.643], [2.533, 6.695, 22.621], [3.99, 7.886, 24.825], [9.209, 9.633, 23.053], [3.984, 1.17, 26.212], [2.138, 2.673, 21.442], [3.986, 2.634, 24.817], [5.566, 3.936, 22.993], [7.488, 6.419, 26.22], [0.492, 7.89, 24.823], [0.493, 5.167, 24.631], [7.481, 2.639, 24.824], [0.51, -0.093, 22.514], [0.492, 6.423, 26.214], [2.24, 9.007, 25.117], [3.993, 5.163, 24.634], [0.187, 4.291, 19.117], [3.703, 2.335, 17.876], [0.857, 4.292, 21.038], [7.484, 1.173, 26.214], [9.244, 7.569, 26.646], [7.28, 9.497, 20.879], [9.588, 5.818, 19.362], [2.237, 5.232, 18.965], [5.85, 2.879, 16.727], [8.405, 4.435, 14.819], [0.379, 4.887, 17.084], [7.519, 3.384, 16.077], [2.936, 2.329, 14.294], [2.499, 0.595, 14.376], [0.139, 7.431, 17.302], [7.76, 1.897, 15.095], [5.859, 2.4, 19.229], [7.984, 6.037, 15.435], [5.284, 3.251, 13.502], [0.408, 6.21, 16.374], [3.738, 7.599, 14.53], [3.482, 9.964, 15.37], [8.994, 8.533, 18.743], [4.09, -0.16, 18.281], [10.412, 1.805, 21.83], [6.97, 4.292, 20.934], [7.188, 8.564, 13.32], [0.987, 0.436, 14.706], [6.802, 5.267, 16.315], [7.504, 6.905, 20.864], [4.216, 8.845, 18.371], [9.174, 2.694, 21.506], [0.916, 6.837, 20.769], [9.443, 9.536, 16.41], [5.476, 8.33, 19.017], [5.069, 2.945, 18.062], [2.926, 8.172, 18.836], [5.733, 9.029, 14.726], [4.417, 8.734, 15.36], [1.374, 1.744, 11.844], [7.902, 1.813, 21.631], [9.961, 6.274, 15.193], [2.467, 0.99, 18.775], [9.278, 8.372, 17.272], [4.455, 8.242, 16.82], [8.223, 7.344, 16.667], [1.865, 6.495, 15.903], [7.949, 9.956, 14.033], [3.771, 5.238, 19.51]]}, "run_times": ["melt and quench of 2 cells with the learned potential PET-MAD, 64 runs (186 atoms): 2,482 to 6,458 s each on 4 vCPUs (AMD EPYC, Intel Xeon).", "r²SCAN relaxation, 127 runs (186 atoms): 178 to 1,046 s each on 16 vCPUs (AMD EPYC, Intel Xeon).", "HSE06 single point, 4 runs (186 atoms): 775 to 1,343 s each on 16 vCPUs (AMD EPYC, Intel Xeon)."]}